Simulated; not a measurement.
{"formula": "CaYCu2Ga4", "space_group": "Amm2", "property": "orbital make-up of the electronic states", "method": {"name": "r²SCAN, with Löwdin's projections of the states", "program": "our DFT code", "known_error": "In our tests on 61 crystals, our DFT code and VASP agreed within 0.05 eV on a centre and 1 point on a share nine times in ten, but another choice of orbitals often changes a share by 10 to 60% of itself, and typically moves a centre by 0.1 eV, or by 0.3 for an early metal's d and 0.7 for a metal's p."}, "notes": ["Our DFT code projects the states on free atoms' orbitals, made orthogonal by Löwdin's method, and our own script averages over energy, so counts and shares are approximate.", "A shell's centre is the mean energy of the middle 80% of its filled states, over all its element's atoms, and its marks are the means around their 10% and 90% points. Its count includes its share of the bonds, so a formally empty shell has one too.", "Energies are from the Fermi level, and states are counted down to −12 eV, or −17 for Y 4d, Ga 4s and Ga 4p. A shell may have gaps between its marks, so its centre is a mean and needn't be a level. Weight in a distant band can pull a mark far out, and the centre too.", "Densities of states are of both spins, and are converged to about 5%, except beside narrow peaks and in dips. Those at the Fermi level are averaged over about 0.1 eV, so beside a steep edge they take in its tail.", "The rest of the states lies in shells that aren't named, such as most elements' outer s, or in no orbital, as between the atoms. Most metals' empty p shells aren't projected on, so their neighbours' counts and shares take in part of that weight.", "The empty d shell of Ca is projected on for the shares, and not for the counts.", "The d shells of Ca and Y are wide enough to take in part of the neighbours' states, so their weight in the filled states and at the Fermi level can be too high."], "values": {"filled_shells": {"Y 4d": {"electrons_per_atom": 2.2, "centre_eV": -2.64, "lower_mark_eV": -7.0, "upper_mark_eV": -0.4}, "Cu 3d": {"electrons_per_atom": 9.7, "centre_eV": -3.56, "lower_mark_eV": -4.2, "upper_mark_eV": -2.8}, "Ga 4s": {"electrons_per_atom": 1.2, "centre_eV": -6.62, "lower_mark_eV": -9.2, "upper_mark_eV": -2.2}, "Ga 4p": {"electrons_per_atom": 2.5, "centre_eV": -2.98, "lower_mark_eV": -7.2, "upper_mark_eV": -0.7}}, "states_at_the_fermi_level_per_eV_per_atom": 0.25, "mean_states_per_eV_per_atom_in_ranges_from_the_fermi_level": {"−1.5 to 0 eV": 0.41, "−0.3 to 0 eV": 0.25, "0 to 0.3 eV": 0.31, "0 to 1.5 eV": 0.35}, "shares_at_the_fermi_level_percent": {"Ga 4p": 40, "Y 4d": 28, "Ca 3d": 13, "Cu 3d": 6, "Ga 4s": 6, "the rest": 7}, "states_at_the_fermi_level_per_eV_per_atom_of_its_element": {"Ca 3d": 0.25, "Y 4d": 0.57, "Cu 3d": 0.065, "Ga 4s": 0.029, "Ga 4p": 0.2}}, "structure": {"cell": {"a": 6.564, "b": 4.277, "c": 10.109}, "sites": [["Ca", "2a", 0, 0, 0], ["Y", "2b", 0.5, 0, 0.165], ["Cu", "2a", 0, 0, 0.2882], ["Cu", "2b", 0.5, 0, 0.8751], ["Ga", "4c", 0.1958, 0, 0.7144], ["Ga", "4c", 0.3062, 0, 0.4486]], "relaxed_in": "r²SCAN", "starting_structure": "a calculated one from the Open Quantum Materials Database"}, "ground_state": {"method": "r²SCAN", "program": "our DFT code", "energy_above_hull_meV_per_atom": 41, "magnetic_order": "none"}, "notes_on_the_results": {"notes": ["Within 1.5 eV of the Fermi level the density of states, per eV and atom and averaged over about 0.1 eV, is highest (0.64) at the lower end of that range. Within 1.5 eV of the Fermi level it is lowest (0.24) at −0.10 eV."]}, "run_times": {"this_property": ["Our DFT code, r²SCAN single point with density of states, 2 runs (8 atoms, 486 k-points, 2,890-point k-mesh for the density of states): 45 to 52 s each on 16 vCPUs (AMD EPYC).", "Of these, the runs added for the analysis of the shells (methods run: r²SCAN) used 14 vCPU-minutes.", "Of these, the runs added for the analysis of the Fermi level (methods run: r²SCAN) used 12 vCPU-minutes.", "A calculation may also rest on runs that weren't added for it."]}}